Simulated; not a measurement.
{"formula": "LaCe2UO8", "space_group": "Pmmm", "property": "refractive index and optical absorption", "method": {"name": "r²SCAN+U by independent particles, moved to HSE06's gap, without excitons, local fields, phonons or spin–orbit coupling", "program": "dft", "known_error": "We have no test on magnets, and in our tests on 54 other crystals with direct gaps over 1.2 eV, it missed the refractive index measured below the gap by 3% on average."}, "notes": ["Spin–orbit coupling, which is left out, splits a partly filled f shell, and may change the gap and this spectrum markedly.", "The onsets share the error of HSE06's gap. We have no test on such magnets, and in our tests on four magnetic dioxides of actinides HSE06 missed the measured gap by 0.3 eV on average.", "The remaining notes are on the crystal's structure and ground state.", "The ground state's moments on uranium are the spins alone, without the orbital moments that spin–orbit coupling brings. The real moments on uranium, and their order, may be quite different, or they may vanish.", "In our tests on UO₂, CeO₂ and CeF₃, the gap in r²SCAN+U was about 1 to 3 eV too narrow (against the measured gaps in Chen and Kaltsoyannis, J. Phys. Chem. C 126, 11426, 2022; Lukens et al., Chemical Science, 2023; and Itoh et al., Journal of Luminescence, 2009).", "With spin–orbit coupling a gap in r²SCAN+U is usually too narrow, so it needn't be nearer the real one than the gap without.", "r²SCAN+U can choose the wrong magnetic order, or give one to a crystal that really has none."], "structure": {"cell": {"a": 3.989, "b": 5.463, "c": 7.564}, "sites": [["La", "1a", 0, 0, 0], ["Ce", "2t", 0.5, 0.5, 0.252], ["U", "1c", 0, 0, 0.5], ["O", "2o", 0.5, 0.2649, 0], ["O", "2p", 0.5, 0.2388, 0.5], ["O", "4u", 0, 0.2504, 0.2734]], "relaxed_in": "r²SCAN+U (U = 1 eV on Ce and 1 eV on uranium)", "starting_structure": "a calculated one from the Alexandria database"}, "values": {"refractive_index_at_long_wavelengths": 2.3, "electronic_permittivity": 5.31, "refractive_index_at_589_nm": 2.47, "refractive_index_at_589_nm_by_polarisation": {"along a": 2.37, "along b": 2.5, "along c": 2.53}, "birefringence_at_long_wavelengths": 0.151, "birefringence_at_589_nm": 0.165, "abbe_number": null, "onset_of_direct_absorption_at_1_per_μm_eV": 2.31, "onset_above_band_gap_eV": 0.13, "onset_of_direct_absorption_at_10_per_μm_eV": 2.49, "direct_absorption_at_589_nm_per_μm": 0, "efficiency_of_an_ideal_solar_cell_0.5_μm_thick_by_direct_absorption_percent": 11.4}, "ground_state": {"method": "r²SCAN+U", "program": "dft", "energy_above_hull_meV_per_atom": 22, "magnetic_order": "antiferromagnetic"}, "notes_on_the_results": {"notes": ["Every transition is moved up by 1.38 eV, which makes the least direct gap 2.26 eV, as in HSE06. The band gap in HSE06 is 2.18 eV, and without phonons nothing is absorbed between the two.", "The transition across r²SCAN+U's least direct gap is forbidden or nearly so: its Kane energy 2|p|²/m is under 0.01 eV. No transition at that point up to 3.0 eV higher has a mean Kane energy of 1 eV.", "Some polarisation reaches 1 per μm at 2.29 eV, and at 2.38 eV all of them do, a spread of 0.08 eV. By axis, it is first reached at 2.29 eV along a, 2.38 eV along b and 2.30 eV along c.", "Up to 9 eV, the mean ε₂, smoothed by 0.1 eV, has peaks of 1.7 at 2.5 eV, 5.8 at 4.2 eV and 4.4 at 5.8 eV.", "The mean index rises by 0.0070 from 656 to 486 nm, for an Abbe number of 210.1, which doesn't count, since the crystal absorbs at or near those wavelengths.", "Sunlight (AM1.5G) offers 11.0 mA/cm² above the band gap of 2.18 eV, of which a film 500 nm thick on a mirror, with no reflection at its front, absorbs 6.6 by direct transitions. With only the radiative loss of a perfect absorber with that gap, a film's efficiency would be 11.4%. That is as uncertain as the absorption near the edge.", "The shift exceeds the gap that it corrects, so the strength of the absorption near the edge is uncertain. Where that absorption is strong, the index is uncertain too, even at long wavelengths. In a magnet one shift for all transitions is crude, and those within an ion's own shell, which colour many such crystals, are missing. With uranium, spin–orbit coupling could lower the edge by anything from almost nothing to about 1.2 eV, and no value from this spectrum is corrected for that. If p, d or f levels of uranium form a band edge, spin–orbit coupling mixes them, which can brighten a weak or forbidden transition, though not one that parity forbids, and can shrink the spread between polarisations. r²SCAN+U misplaces the f levels of La, Ce and uranium, so the transitions from or to them are unreliable."]}, "run_times": {"this_property": ["HSE06 single point with band energies, 2 runs (24 atoms, 3×3×3 k-mesh, bands at 5 k-points, spin-polarised): 4.8 to 25 min each on 16 vCPUs.", "PBEsol+U single point, 2 runs (24 atoms, 8 k-points, spin-polarised): 30 to 34 s each on 4 vCPUs (Intel Xeon).", "PBEsol+U search for the lowest filling of the orbitals (24 atoms, 8 k-points, spin-polarised, light settings): 3.8 min on 4 vCPUs (Intel Xeon).", "r²SCAN+U single point with independent-particle optics, 2 runs (24 atoms, 128 k-points, spin-polarised): 41 s (1 k-point for the optics, 127 empty bands) and 13 min (168 empty bands, k·p interpolation between the k-points) on 16 vCPUs.", "Together these used 12 vCPU-hours."]}}